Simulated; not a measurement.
{"formula": "MgPd2In", "space_group": "P4/mmm", "property": "optical response and colour of a metal", "method": {"name": "r²SCAN", "program": "dft", "known_error": "In our tests on 21 metals, its reflectance near 633 nm missed the measured one by 4 percentage points in the median, but by 19 to 28 in copper, TiN and AuAl₂, and in an earlier test by 38 in VN."}, "notes": ["The spectrum is that of independent particles, without local fields or spin–orbit coupling. The free electrons' damping isn't calculated, but taken as 0.1 eV. The transitions between bands are smeared by 0.1 eV, and their lifetimes, which would smooth peaks and dips, are left out.", "A reflectance is a flat surface's at normal incidence, and the colour is that of its mirror reflection in daylight. They and ε are means over polarisations. The film is free-standing and has that mean ε, and the sunlight is AM1.5G. The sphere is far smaller than the wavelength, and a value for a range is a mean over photon energy. The dip is the lowest clear local minimum from 390 to 750 nm, and its place is only rough.", "The lowest plasmon is taken as the first energy at which ε₁ rises through zero with an ε₂ under 2, or under 5 if that zero is sharp. The strongest peak of energy loss can lie far higher. Over 8 eV ε₁ often grazes zero, so the plasmon can be many eV wide, and another zero could have counted. Its energy hasn't been tested against measurement."], "structure": {"cell": {"a": 3.249, "c": 6.306}, "sites": [["Mg", "1a", 0, 0, 0], ["Pd", "2h", 0.5, 0.5, 0.2472], ["In", "1b", 0, 0, 0.5]], "relaxed_in": "r²SCAN", "starting_structure": "a calculated one from the Open Quantum Materials Database"}, "values": {"unscreened_plasma_energy_of_free_electrons_eV": 7.73, "least_unscreened_plasma_energy_over_polarisations_eV": 7.31, "polarisation_of_plasmon_and_onset": "none, as they are those of the mean ε", "lowest_plasmon_eV": 11.49, "interband_onset_eV": null, "reflectance_percent": {"450 nm": 38, "550 nm": 53, "633 nm": 70, "650 nm": 73}, "permittivity_at_633_nm": {"ε1": -7.2, "ε2": 4.9}, "dip_in_reflectance": {"wavelength_nm": 390, "reflectance_percent": 31}, "interband_ε2": {"0.5 eV": 8.0, "0.75 eV": 8.6, "1 eV": 6.0, "1.25 eV": 3.6, "1.5 eV": 2.6, "2 eV": 4.3, "3 eV": 5.7, "5 eV": 5.7}, "plasmonic_quality_−ε1/ε2_at_633_nm": 1.5, "colour_CIELAB": {"L*": 79, "a*": 6, "b*": 18, "C*": 19}, "sunlight_absorbed_by_an_opaque_piece_percent": 26, "daylight_through_a_10_nm_film_percent": 54, "width_of_hyperbolic_range_eV": 0.0, "absorption_of_a_small_sphere_in_water_um2_per_um3": {"400 to 700 nm": 37, "700 to 1350 nm": 2.4}, "mean_interband_ε2_from_800_to_2500_nm": 5.5}, "ground_state": {"method": "r²SCAN", "program": "dft", "energy_above_hull_meV_per_atom": 42, "magnetic_order": "none"}, "notes_on_the_results": {"notes": ["The free electrons' plasma energy is 7.73 eV (7.9 across c and 7.3 along c). The mean ε₁ first rises through zero at 2.96 eV, but with an ε₂ of 6.0 that is too damped to count as a plasmon. The lowest zero that is sharp, or has little loss, is the plasmon at 11.49 eV.", "Up to 8 eV, the mean ε₂ of the transitions between bands has a local peak of 8.2 at 4.3 eV. It is already over 1 at 0.3 eV, the lowest energy that is looked at, so no onset is given. A clear window, in which it stays under 1 just above the plasmon, is looked for only where the plasmon lies under 5 eV.", "Between 0.5 and 5 eV, a small sphere of it in water absorbs with its most prominent peak at 2.40 eV, where its cross-section for each volume is 43 μm² per μm³ and ε is −2.5 + 5.3i for the polarisation that absorbs most. By 5 eV that cross-section has risen further, to 85. The sphere's plasmon needs ε₁ near −3.5 and a small ε₂.", "From 6.69 eV to 6.99 eV, ε₁ is negative for one polarisation and positive for another, and that is the widest of several such stretches. But to count as hyperbolic it has to be larger in size than ε₂ in both, and no such range is 0.05 eV wide. Within that stretch it comes nearest at 6.84 eV, where ε is −0.24 + 4.2i across c and 0.63 + 3.9i along c.", "The remaining notes are on the crystal's structure and ground state.", "The crystal lies 42 meV per atom above another structure of this formula, one from the Materials Project in space group Fm-3m."]}, "run_times": {"this_property": ["r²SCAN single point with independent-particle optics (4 atoms, 968 k-points, 484-point k-mesh for the optics, 62 bands, k·p interpolation between the k-points): 32 s on 4 vCPUs (Intel Xeon)."]}}